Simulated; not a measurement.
{"formula": "CaCr3(BO3)4", "space_group": "R32", "property": "magnetic ground state among collinear orders", "method": {"name": "r²SCAN+U (U = 1 eV on Cr)", "program": "dft", "known_error": "On oxides and halides with a U in our tests, it told rightly whether a magnet has a net moment or is an antiferromagnet in 158 of 184, missed measured ordered moments by 0.3 μB on average, and gave an order to 10 of 11 that really have none. Its competing phases and elements may have used one too. Put on one zero, their energies agreed within 0.13 meV per atom in nine of ten, but about one magnetic run in fifty ended in another state."}, "notes": ["The moments are spins alone, and a site's is that within a sphere whose radius is about 0.4 of its atom's shortest bond.", "A label such as O2 counts that element's sites, in the structure's order.", "The polarisation is averaged over about 0.1 eV."], "caution": "Some of these results are doubtful; see the notes after them.", "values": {"magnetic_order": "ferromagnetic", "kind_of_order_is_decided_in_this_method": true, "net_moment_μB_per_formula_unit": 8.0, "magnetisation_T": 0.49, "site_moments_μB": {"Cr": 2.23, "O2": -0.04}, "spin_polarisation_at_fermi_level_percent": 100, "whole_band_gap_of_the_insulating_spin_eV": 4.52, "list_of_orders": [{"order": "parallel spins", "energy_meV_per_magnetic_atom": 0}, {"order": "spins opposed in half of the Cr–Cr pairs at 3.09 Å, half at 4.37 Å and none at 4.82 Å", "energy_meV_per_magnetic_atom": 15.4}, {"order": "spins opposed in 1/3 of the Cr–Cr pairs at 3.09 Å, 1/3 at 4.37 Å and 1/3 at 4.82 Å", "energy_meV_per_magnetic_atom": 20}, {"order": "spins opposed in 2/3 of the Cr–Cr pairs at 3.09 Å, none at 4.37 Å and 2/3 at 4.82 Å", "energy_meV_per_magnetic_atom": 26}, {"order": "spins opposed in all of the Cr–Cr pairs at 3.09 Å, 1/3 at 4.37 Å and 2/3 at 4.82 Å", "energy_meV_per_magnetic_atom": 50}]}, "structure": {"cell": {"a": 9.474, "c": 7.409}, "sites": [["Ca", "3a", 0, 0, 0], ["Cr", "9d", 0.5533, 0, 0], ["B", "3b", 0, 0, 0.5], ["B", "9e", 0.4433, 0, 0.5], ["O", "9e", 0.5897, 0, 0.5], ["O", "9e", 0.8543, 0, 0.5], ["O", "18f", 0.0289, 0.216, 0.1907]], "relaxed_in": "r²SCAN+U (U = 1 eV on Cr)", "starting_structure": "a calculated one from the Alexandria database"}, "ground_state": {"method": "r²SCAN+U", "program": "dft", "energy_above_hull_meV_per_atom": 40}, "notes_on_the_results": {"notes": ["By their coarse meshes of k-points, the list's energies can be several meV off.", "This is the lowest state found from 12 collinear starts. The list's distances and energies, per Cr, are from rougher runs with fewer k-points, on the structure relaxed from parallel spins. With the two compared states relaxed and with the full k-points, the best other state of short period lies 19.7 meV per Cr higher. An order that turns over less often, as with two layers up and two down, lies closer to parallel spins, at +15.4 meV per Cr in the rougher runs, but isn't counted as the best other state. The list leaves out further states, from +28 up.", "The electrons with a U may settle in several states, and this is the lowest that a search found in this cell.", "The ground state's Fermi level lies about 0.3 eV below a gap of about 2.7 eV, with 1 hole between them for every 20 atoms. A functional without exact exchange, or a high symmetry, can spread out a carrier that the real crystal traps. It is a half-metal, with its gap in the minority spin.", "The crystal comes out as a metal with its U, which suits insulators: a U favours moments, and an order of charges or orbitals that would open a gap can be missed."]}}